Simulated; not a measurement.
{"material": "amorphous SiO₂/largely crystalline HfO₂ with an oxide layer of 75% Nb and 25% Zr", "family": "dipole layers between amorphous silica and largely crystalline hafnia", "design": {"dopant": "Nb", "codopant": "Zr", "share": 25}, "added_cations_1e14_per_cm2": {"Nb": 5.44, "Zr": 1.81}, "method": "Learned potentials made this structure. NEP89 quenched the two films, and PET-MAD relaxed them, and then, with every mass set to 25 u, melted the middle of the stack at 5000 K, held it at 3200 K for 4.5 ps, cooled it to 1400 K in 9 ps and then to 100 K, and relaxed it. r²SCAN at 500 eV (PAW, Γ point, dipole correction) then relaxed it for up to 12 steps, towards 0.12 eV/Å. Atoms tagged 0 stayed where the potentials put them, and those tagged 2 moved as one body. The undoped stacks' and crystalline oxides' values were calculated beforehand in the DFT code, with the same PAW files. A threshold shift is the vacuum step of a blank, which is the same stack with a layer of HfO₂, less this stack's.", "check_against_measurements": "This method missed its check: for six elements, differences between mean shifts were 0.32 V off, where 0.25 was allowed and predicting no change gives 0.44. That supports a large change's direction, and not its size. The other quantities are unchecked. No measured shift was compared for Nb. No measured shift was compared for Zr.", "limits": "There is no silicon channel, gate metal or fixed charge, and the layer was put at the interface by hand. The potentials have no explicit long-range electrostatics. PET-MAD's energies favour large dipoles more than r²SCAN's do, so it probably exaggerates differences between layers. The slab's free faces can set its gap. The melt's height is fixed by an assumed volume for each oxide, which the added thickness mostly repeats.", "note": "This is one small glass. Its step scatters from glass to glass by 0.6 to 1.2 V, depending on the layer, so only the mean of many is a prediction. A state's shares are as the DFT code divides it among the atoms, and another division would give other shares.", "zero_of_the_shifts": "The blank only adds HfO₂ to HfO₂, which should shift nothing, yet its vacuum step lies 0.26 ± 0.05 V from that of the stack with no layer, for an unknown cause. So the zero of these shifts is unsure by about that much, and those from the blank were mostly more negative than the measured ones. This layer's mean shift is negative from the blank and positive from the stack with no layer, so the calculation doesn't show which way it moves a threshold.", "threshold_shift_of_all_cells_V": {"mean": -0.156, "standard_error": 0.06, "cells": 126, "mean_from_the_stack_with_no_layer": 0.112}, "r2SCAN": {"vacuum_step_hafnia_less_silica_eV": -0.506, "slab_gap_eV": 3.267, "highest_filled_state_shares": {"O": 0.94, "Si": 0.0, "Hf": 0.06, "Nb": 0.0, "Zr": 0.0}, "lowest_empty_state_shares": {"O": 0.31, "Si": 0.01, "Hf": 0.01, "Nb": 0.64, "Zr": 0.02}, "threshold_shift_V": -0.242, "largest_force_left_eV_per_angstrom": 0.08, "dopants": {"Nb": {"effective_coordination_number": 4.76, "oxygen_bond_angstrom": 1.925, "share_of_its_oxygens_on_Si": 0.35, "share_of_its_oxygens_on_Hf": 0.42}, "Zr": {"effective_coordination_number": 6.14, "oxygen_bond_angstrom": 2.135, "share_of_its_oxygens_on_Si": 0.36, "share_of_its_oxygens_on_Hf": 0.43}}, "Si_O_Si_bridges": 40, "oxygens_on_one_Si": 15, "O_O_bonds": 0}, "structure_from_the_learned_potentials": {"cell_angstrom": [10.5, 10.5, 30.0], "elements": "O Si Si O Si Si O O O O O O O O Si Si O Si O O Si O Si O O O O O O O O O Si Si Si Si O Si O O O O O O O O O Si Si Si O O Si O Si Si Si O O Si O Si O O O O O O O O Si O O O O Hf O Hf Hf O O Hf O O Hf O O O O O O O O O Hf O O O O Hf Hf O Hf Hf Hf O O Hf O Hf O O Hf Hf Hf O Hf O Hf Hf O Hf O O O O O O O O O O O O Hf O O Hf O O Hf Hf O O Nb Nb O Nb O Zr O Nb O O O Nb O O O Nb O O O O O O O Zr O O O", "tags": "001111010100100111101010100001111000001110011111100001000101111000001001212112212111211222221112121212211222212222211212111111122121111222211212111111111111111111111111111", "positions_angstrom": [[3.792, 8.636, 7.848], [7.759, 6.128, 6.115], [9.752, 1.225, 9.688], [5.261, 9.3, 12.687], [10.498, 8.788, 9.146], [2.325, 9.406, 11.165], [2.529, 9.743, 5.918], [7.603, 3.88, 12.092], [0.84, 8.974, 7.722], [9.664, 7.371, 9.182], [9.82, 1.981, 8.25], [0.315, 0.647, 6.23], [1.104, 8.787, 10.314], [5.934, 2.507, 5.824], [5.158, 8.145, 8.589], [5.919, 10.386, 13.664], [0.769, 3.327, 14.175], [3.087, 1.297, 9.302], [5.288, 1.384, 13.557], [5.305, 6.587, 8.206], [3.296, 4.019, 10.955], [7.894, 6.068, 7.726], [5.8, 5.996, 13.711], [7.062, 10.428, 5.778], [6.428, 3.228, 9.819], [6.581, 5.103, 5.666], [7.075, 1.338, 7.976], [5.059, 8.904, 5.541], [7.426, 7.683, 5.706], [5.371, 8.374, 10.16], [3.264, 8.134, 11.537], [8.532, 2.037, 10.393], [7.903, 3.532, 10.592], [0.003, 4.905, 6.253], [1.467, 10.311, 7.003], [2.9, 5.617, 6.048], [6.392, 8.9, 7.846], [5.436, 4.038, 6.132], [0.886, 7.614, 13.178], [5.457, 6.664, 12.219], [0.502, 1.406, 10.689], [0.161, 3.307, 6.1], [8.515, 2.015, 5.927], [7.374, 5.809, 13.94], [4.574, 3.482, 11.764], [1.387, 0.783, 14.699], [3.983, 5.134, 9.981], [8.795, 0.671, 13.723], [5.952, 2.176, 8.772], [7.073, 1.446, 6.358], [10.377, 5.223, 7.852], [4.625, 1.343, 8.556], [3.629, 8.592, 6.212], [8.663, 4.766, 9.804], [6.535, 8.962, 6.207], [9.963, 1.967, 6.63], [4.356, 5.309, 8.471], [5.12, 4.532, 14.021], [9.2, 5.596, 5.532], [3.514, 7.161, 15.304], [2.843, 2.79, 9.906], [4.876, 8.075, 11.693], [9.546, 10.115, 9.364], [1.372, 5.433, 5.58], [4.016, 4.548, 5.46], [2.956, 5.472, 7.673], [5.168, 4.098, 7.747], [2.117, 0.875, 8.077], [3.158, 0.056, 10.324], [3.246, 7.139, 5.64], [9.157, 5.873, 8.705], [7.432, 0.049, 13.146], [4.209, 7.346, 24.54], [8.757, 3.896, 15.731], [0.711, 10.16, 24.495], [5.79, 10.277, 20.43], [2.364, 8.912, 18.872], [0.711, 3.54, 23.005], [4.211, 8.792, 23.018], [4.643, 1.46, 17.432], [5.963, 4.955, 22.523], [2.419, 4.788, 20.417], [9.066, 6.871, 19.764], [7.632, 9.414, 17.312], [4.21, 3.539, 23.007], [5.751, 10.096, 15.257], [9.19, 1.316, 19.058], [5.963, 10.205, 22.533], [0.71, 4.906, 24.48], [7.708, 10.159, 24.494], [7.713, 4.907, 24.48], [2.461, 4.954, 22.524], [7.962, 3.737, 20.799], [9.845, 9.132, 18.683], [4.214, 7.756, 18.71], [7.708, 2.102, 24.536], [2.996, 6.393, 19.457], [7.708, 7.346, 24.538], [3.756, 7.27, 16.889], [5.96, 6.202, 24.11], [8.744, 4.352, 13.711], [4.208, 2.1, 24.538], [0.711, 8.794, 23.02], [2.463, 10.18, 20.422], [7.593, 2.9, 18.947], [2.461, 2.425, 22.722], [9.461, 7.679, 22.728], [7.71, 8.793, 23.018], [9.459, 10.206, 22.538], [7.847, 7.706, 18.411], [5.96, 7.679, 22.727], [2.46, 10.206, 22.535], [9.46, 6.2, 24.11], [9.459, 0.958, 24.119], [2.46, 6.201, 24.11], [0.676, 8.996, 20.928], [9.512, 5.073, 20.463], [0.71, 2.102, 24.534], [9.631, 10.287, 20.355], [5.96, 0.954, 24.116], [10.311, 5.764, 14.88], [0.8, 7.549, 19.207], [0.015, 9.228, 15.823], [0.952, 0.96, 20.066], [0.609, 3.651, 20.75], [4.234, 8.92, 20.85], [9.425, 4.017, 18.629], [9.459, 2.427, 22.724], [4.214, 10.158, 24.492], [4.122, 3.78, 20.882], [4.211, 4.905, 24.48], [6.085, 7.15, 18.961], [0.8, 6.142, 20.646], [6.342, 1.594, 19.866], [0.542, 2.596, 18.771], [9.461, 4.954, 22.522], [5.958, 2.426, 22.723], [7.709, 3.541, 23.005], [2.461, 7.68, 22.728], [5.942, 3.796, 18.5], [4.484, 2.653, 19.185], [2.46, 0.956, 24.117], [7.708, 9.477, 20.624], [0.71, 7.346, 24.539], [1.153, 5.799, 13.277], [5.99, 0.274, 17.029], [10.12, 5.099, 12.463], [1.067, 9.304, 14.344], [0.83, 3.804, 16.925], [9.328, 0.106, 17.064], [3.283, 2.854, 15.328], [4.238, 2.906, 13.563], [2.723, 8.567, 14.899], [1.894, 10.144, 12.523], [0.607, 1.318, 17.174], [9.788, 5.245, 16.591], [3.966, 0.957, 20.259], [2.26, 4.886, 11.88], [2.499, 3.292, 18.924], [1.485, 2.518, 15.652], [9.269, 2.14, 13.194], [8.738, 0.716, 15.313], [2.571, 5.979, 14.661], [0.498, 6.381, 17.697], [8.346, 6.37, 17.067], [7.371, 1.497, 17.301], [10.033, 10.252, 13.199], [0.807, 1.536, 12.694], [5.325, 9.656, 18.508], [5.013, 7.047, 14.682], [2.649, 2.317, 12.729]]}, "structure_after_r2SCAN": {"cell_angstrom": [10.5, 10.5, 30.0], "elements": "O Si Si O Si Si O O O O O O O O Si Si O Si O O Si O Si O O O O O O O O O Si Si Si Si O Si O O O O O O O O O Si Si Si O O Si O Si Si Si O O Si O Si O O O O O O O O Si O O O O Hf O Hf Hf O O Hf O O Hf O O O O O O O O O Hf O O O O Hf Hf O Hf Hf Hf O O Hf O Hf O O Hf Hf Hf O Hf O Hf Hf O Hf O O O O O O O O O O O O Hf O O Hf O O Hf Hf O O Nb Nb O Nb O Zr O Nb O O O Nb O O O Nb O O O O O O O Zr O O O", "tags": "001111010100100111101010100001111000001110011111100001000101111000001001212112212111211222221112121212211222212222211212111111122121111222211212111111111111111111111111111", "positions_angstrom": [[3.792, 8.636, 7.848], [7.759, 6.128, 6.115], [9.768, 1.202, 9.683], [5.217, 9.155, 12.67], [10.493, 8.774, 9.134], [2.365, 9.286, 11.118], [2.529, 9.743, 5.918], [7.594, 3.776, 12.084], [0.84, 8.974, 7.722], [9.652, 7.37, 9.171], [9.82, 1.981, 8.25], [0.315, 0.647, 6.23], [1.108, 8.727, 10.286], [5.934, 2.507, 5.824], [5.158, 8.145, 8.589], [5.938, 10.188, 13.657], [0.8, 2.99, 14.238], [3.095, 1.24, 9.309], [5.337, 1.2, 13.588], [5.305, 6.587, 8.206], [3.332, 3.915, 10.95], [7.894, 6.068, 7.726], [5.825, 5.822, 13.671], [7.062, 10.428, 5.778], [6.455, 3.236, 9.789], [6.581, 5.103, 5.666], [7.075, 1.338, 7.976], [5.059, 8.904, 5.541], [7.426, 7.683, 5.706], [5.416, 8.318, 10.158], [3.283, 7.981, 11.433], [8.551, 2.014, 10.377], [7.924, 3.506, 10.576], [0.003, 4.905, 6.253], [1.467, 10.311, 7.003], [2.9, 5.617, 6.048], [6.392, 8.9, 7.846], [5.436, 4.038, 6.132], [0.872, 7.356, 13.176], [5.49, 6.524, 12.186], [0.516, 1.319, 10.694], [0.161, 3.307, 6.1], [8.515, 2.015, 5.927], [7.398, 5.657, 13.943], [4.581, 3.292, 11.737], [1.456, 0.478, 14.704], [4.007, 5.048, 9.978], [8.815, 0.422, 13.712], [5.95, 2.179, 8.765], [7.073, 1.446, 6.358], [10.377, 5.223, 7.852], [4.625, 1.343, 8.556], [3.629, 8.592, 6.212], [8.667, 4.765, 9.807], [6.535, 8.962, 6.207], [9.963, 1.967, 6.63], [4.356, 5.309, 8.471], [5.156, 4.348, 13.962], [9.2, 5.596, 5.532], [3.522, 6.879, 15.302], [2.819, 2.721, 9.903], [4.891, 7.934, 11.663], [9.544, 10.098, 9.342], [1.372, 5.433, 5.58], [4.016, 4.548, 5.46], [2.956, 5.472, 7.673], [5.168, 4.098, 7.747], [2.117, 0.875, 8.077], [3.181, -0.035, 10.293], [3.246, 7.139, 5.64], [9.157, 5.873, 8.705], [7.449, -0.189, 13.122], [4.194, 6.764, 24.524], [8.679, 3.566, 15.694], [0.697, 9.578, 24.48], [5.776, 9.732, 20.411], [2.367, 8.386, 18.88], [0.696, 2.958, 22.99], [4.197, 8.21, 23.002], [4.592, 0.936, 17.432], [5.948, 4.373, 22.508], [2.415, 4.24, 20.403], [9.075, 6.373, 19.786], [7.654, 8.984, 17.308], [4.195, 2.958, 22.992], [5.786, 9.781, 15.221], [9.187, 0.813, 19.039], [5.948, 9.623, 22.518], [0.695, 4.324, 24.465], [7.694, 9.578, 24.479], [7.698, 4.325, 24.465], [2.446, 4.372, 22.509], [7.95, 3.191, 20.8], [9.869, 8.642, 18.66], [4.218, 7.24, 18.739], [7.693, 1.52, 24.52], [3.014, 5.842, 19.45], [7.693, 6.765, 24.523], [3.776, 6.861, 16.883], [5.945, 5.62, 24.095], [8.724, 4.142, 13.721], [4.194, 1.518, 24.523], [0.696, 8.212, 23.005], [2.453, 9.651, 20.422], [7.567, 2.397, 18.949], [2.446, 1.844, 22.707], [9.446, 7.097, 22.713], [7.696, 8.211, 23.004], [9.444, 9.624, 22.523], [7.833, 7.309, 18.513], [5.945, 7.097, 22.712], [2.445, 9.624, 22.52], [9.445, 5.619, 24.095], [9.444, 0.377, 24.104], [2.445, 5.62, 24.095], [0.667, 8.459, 20.916], [9.49, 4.556, 20.464], [0.696, 1.52, 24.519], [9.639, 9.766, 20.326], [5.945, 0.373, 24.102], [10.283, 5.416, 14.887], [0.807, 7.031, 19.211], [0.013, 8.874, 15.741], [0.947, 0.424, 20.04], [0.584, 3.108, 20.735], [4.22, 8.366, 20.828], [9.383, 3.542, 18.619], [9.445, 1.845, 22.709], [4.2, 9.576, 24.476], [4.099, 3.213, 20.877], [4.197, 4.324, 24.465], [6.092, 6.668, 19.039], [0.796, 5.582, 20.612], [6.342, 1.038, 19.831], [0.511, 2.089, 18.78], [9.446, 4.372, 22.507], [5.944, 1.845, 22.708], [7.694, 2.959, 22.99], [2.446, 7.098, 22.712], [5.911, 3.278, 18.515], [4.469, 2.109, 19.183], [2.446, 0.375, 24.102], [7.708, 8.911, 20.521], [0.696, 6.764, 24.524], [1.134, 5.536, 13.317], [5.997, -0.184, 17.034], [10.171, 4.748, 12.457], [1.101, 9.026, 14.295], [0.772, 3.379, 16.956], [9.347, -0.346, 17.015], [3.325, 2.601, 15.322], [4.259, 2.712, 13.561], [2.732, 8.289, 14.922], [1.936, 9.946, 12.512], [0.622, 0.884, 17.154], [9.748, 4.834, 16.623], [3.969, 0.409, 20.27], [2.303, 4.73, 11.912], [2.483, 2.754, 18.903], [1.542, 2.168, 15.689], [9.259, 1.907, 13.206], [8.776, 0.39, 15.304], [2.574, 5.705, 14.659], [0.519, 5.942, 17.654], [8.353, 5.973, 17.144], [7.347, 1.065, 17.266], [10.073, 10.037, 13.168], [0.827, 1.334, 12.713], [5.335, 9.135, 18.488], [5.006, 6.839, 14.647], [2.676, 2.103, 12.738]]}, "run_times": ["melt and quench of 2 cells with the learned potential PET-MAD, 64 runs (171 atoms): 4,089 to 6,558 s each on 4 vCPUs (AMD EPYC).", "r²SCAN relaxation, 128 runs (171 atoms): 105 to 1,025 s each on 16 vCPUs (AMD EPYC, Intel Xeon).", "HSE06 single point, 4 runs (171 atoms): 503 to 756 s each on 16 vCPUs (AMD EPYC)."]}